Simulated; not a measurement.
{"subject": "Diffusion of one Ir adatom on monolayer 1T-ZrS₂", "series": ["Adatoms on monolayer 1T-ZrS₂, in which the adatom changes", "Ir adatoms on free-standing monolayers, in which the monolayer changes"], "substrate": "The cell has Zr₁₆S₃₂ and one adatom, in 14.71 × 14.71 Å at 60°, and is 18.4 Å high. The sheet is free-standing, with no atom held, and its unstrained r²SCAN+rVV10 lattice constant is 3.678 Å. The clean slab was relaxed in each semilocal method, also from one random shake, which found nothing lower by over 0.02 eV.", "method": {"r²SCAN+rVV10": "Plane-wave PAW in the DFT code, with a cutoff of 570 eV (the middle of a smooth one), 2 × 2 k-points centred on Γ, Gaussian smearing of 0.01 eV extrapolated to zero, and a dipole correction. Spin is collinear, with a free moment. Each site and saddle is converged to 0.03 eV/Å on DFT's own forces, and each saddle's DFT curvature along its path is negative or nearly zero, unless a doubt says otherwise. Forces had an SCF tolerance of 1e-6 eV an atom, which is looser than the default. Each energy had the default, and the program's search for lower electronic states.", "rev-vdW-DF2": "Converged in the same way at its own lattice constant (-0.4%), with a cutoff of 420 eV. Its points began at r²SCAN+rVV10's, and it had no search of its own for other sites or paths.", "PBEsol": "Converged in the same way at its own lattice constant (-1.2%), with a cutoff of 420 eV. Its points began at r²SCAN+rVV10's, and it had no search of its own for other sites or paths.", "HSE06+D3(BJ)": "Single points on r²SCAN+rVV10's structures, at 420 eV, with the search for lower electronic states. D3 has its published weights, under which its coefficients can jump along a path, so the barriers are HSE06's without it. Only each route's highest saddle was repeated.", "search": "The learned potential PET-MAD-S v1.6.0 and then PET-OMat-S v1.0.0, corrected to this case's 66 r²SCAN+rVV10 points, proposed the structures. From 8 unlike places it found 4 sites and traced 3 paths between sites. Exchange with the surface's atoms isn't covered. Every energy here is DFT's, but which sites a saddle joins, and the stability of each point in other directions, rest on that corrected potential.", "left_out": "The energies have no zero-point or thermal part, and no spin–orbit coupling. The cell is neutral, and the surface has no defects but those named."}, "known_errors": ["Against 87 measured barriers on flat faces, mostly of metals, r²SCAN+rVV10's median error is 26% (0.08 eV), more often too high than too low, which misses our mark of 20%. Between cases that share an adatom or a substrate and differ by over 0.1 eV, it has the right order in 169 of 186 pairs, with a mean error of 47% of the mean difference. The measurements have errors too, and those of different laboratories sometimes differ severalfold. Only 9 of them aren't on metals (Ge(001), Si(001), TiO2(110), graphene), and there the median error is 31% (0.09 eV), or 26% in PBEsol.", "Against 26 measured adsorption energies of metal atoms, nearly all on metals, r²SCAN+rVV10's median error is 26% (0.53 eV; always guessing the measured median gives 15%), and it binds too strongly in 21. That misses our mark of 10%.", "A harder search from other starts, begun on another potential, was made for 10 random cases of this sort. It changed 1 of 8 barriers by over 0.03 eV (+0.03 eV), and 1 more had a value in only one of the searches. Rearranged structures are only met by chance, and it met one over 0.1 eV below the usual search's lowest in none of those cases. In one its lowest site was 0.4 eV (15%) higher.", "In 5 random cases on sheets, a wider cell changed barriers by a mean of 0.01 eV (2% of their mean size) and at most 0.02 eV, and adsorption energies by a mean of 0.03 eV (1% of their mean size) and at most 0.08 eV. In 1 case the larger cell gave no barrier."], "meanings": "An adsorption energy is from the clean slab and the free atom, and is negative where the atom binds. A barrier for hopping is the highest saddle on the lowest route that was found from the adatom's lowest site to a copy of it, less that site's energy. A structure counts as rearranged, and not as a site, if an atom of the slab has left its place, or if the adatom lies over 2 Å below where it would touch the slab from above (by covalent radii).", "doubts": ["Some of these results are doubtful; see the notes after them."], "energies_eV": {"adsorption energy": {"r²SCAN+rVV10": -5.263}}, "agreement_between_methods": ["The barrier for hopping spans 0.186 eV among these 4 methods, or 31% of their mean size.", "The adsorption energy spans 1.433 eV among these 4 methods, or 25% of their mean size.", "They agree on the sign of each energy that more than one of them gives."], "rates_per_second": {"about": "At 25, 100, 250 and 400 °C, for crossing one copy of that saddle from the site that its barrier counts from, by transition-state theory with no tunnelling or recrossing. The prefactors haven't been checked against measurements, and an error of 0.1 eV in a barrier changes a rate 49-fold at 25 °C and 5.6-fold at 400 °C.", "hopping, in the easiest direction": {"prefactor": "6.2e12, 7.8e12, 1.1e13, 1.4e13 (assumed to be kT/h, so these rates may be tenfold off or more)", "r²SCAN+rVV10": "7.4e3, 5.7e5, 8.9e7, 1.6e9", "fastest_over_slowest": "1.4e3, 3.3e2, 62, 25"}}, "sites_and_saddles_in_r²SCAN+rVV10": {"lowest site": {"place": "the site above a chalcogen of the lower plane", "nearest_neighbours_A": "2 S at 2.28, 1 S at 2.29, 1 Zr at 2.82, 1 Zr at 2.85, 1 Zr at 2.86", "height_over_the_clean_slab's_outermost_atom_A": 0.48, "most_displaced_atom_of_the_slab": "S, by 0.19 Å", "adatom's_Bader_charge_e": -0.07, "adatom's_Hirshfeld_moment_muB": 0.58, "cell's_moment_muB": 1.0, "highest_filled_and_lowest_empty_level_at_the_sampled_k_points_from_the_vacuum_eV": {"r²SCAN+rVV10": [-5.87, -5.72]}, "atoms_around_the_adatom_A": "Ir 0.00 0.00 0.00; S 1.98 -1.07 -0.36; S -1.98 -1.07 -0.36; S 0.00 2.26 -0.40; Zr 0.00 -2.04 -1.94; Zr 1.82 1.09 -1.90; Zr -1.83 1.09 -1.90; S 0.00 0.05 -3.44"}, "saddle of the hop": {"nearest_neighbours_A": "1 S at 2.25, 1 S at 2.34, 1 S at 2.43, 1 Zr at 2.44", "height_over_the_clean_slab's_outermost_atom_A": 0.0, "most_displaced_atom_of_the_slab": "Zr, by 0.91 Å, with its neighbours 1 Ir at 2.44, 1 S at 2.46, 1 S at 2.49, 1 S at 2.50 Å", "adatom's_Bader_charge_e": -0.16, "adatom's_Hirshfeld_moment_muB": 0.47, "cell's_moment_muB": 1.0, "highest_filled_and_lowest_empty_level_at_the_sampled_k_points_from_the_vacuum_eV": {"r²SCAN+rVV10": [-6.03, -5.49]}, "adatom's_rough_share_of_the_motion_along_the_path": 0.37, "atoms_around_the_adatom_A": "Ir 0.00 0.00 0.00; S 1.68 1.38 0.58; S -0.72 -2.23 -0.02; S -2.25 0.88 -0.28; Zr -0.64 -0.01 -2.35; Zr 2.93 -0.04 -1.20; Zr 1.18 3.09 -1.23; S 1.42 -1.21 -3.09; Zr 1.17 -3.20 -1.44; S 2.98 -2.24 0.09; S -0.54 2.33 -3.09"}, "other site 1": {"energy_over_the_lowest_site_eV": 0.845, "nearest_neighbours_A": "2 S at 2.33, 1 S at 2.41, 1 S at 2.51, 1 Zr at 2.51", "height_over_the_clean_slab's_outermost_atom_A": -0.08, "most_displaced_atom_of_the_slab": "S, by 1.00 Å, with its neighbours 1 Ir at 2.41, 2 Zr at 2.54 Å", "adatom's_Bader_charge_e": 0.01, "adatom's_Hirshfeld_moment_muB": 0.02, "cell's_moment_muB": 0.41, "atoms_around_the_adatom_A": "Ir 0.00 0.00 0.00; S 2.30 0.16 0.32; S -2.30 0.16 0.33; S 0.00 2.38 0.39; S 0.00 -2.50 -0.21; Zr 0.00 -0.91 -2.34; Zr 1.86 2.08 -1.32; Zr -1.86 2.09 -1.32; S 0.00 1.45 -3.13; Zr 3.77 -0.90 -1.43; Zr -3.77 -0.90 -1.43; S -2.08 -2.04 -3.03"}}, "clean_surface": {"band_edges_on_a_Γ_centred_3x3_mesh_from_the_vacuum_eV": {"r²SCAN+rVV10": [-6.8, -5.26]}, "the_same_at_the_k_points_of_the_adatom's_runs,_which_can_miss_the_edges": {"r²SCAN+rVV10": [-6.8, -5.27]}}, "free_atom": {"moment_muB": {"r²SCAN+rVV10": 3.0}}, "notes_on_the_results": {"doubts": ["The search in r²SCAN+rVV10 ended with a site or path that DFT hadn't converged and that might change a barrier.", "In r²SCAN+rVV10 the other site 1 has partly filled or nearly touching levels, so the energy and moment there may depend on the cell and the k-mesh, and no polaron was sought."]}, "run_times": ["r²SCAN+rVV10 scan of a sheet's lattice constant in the DFT code (3 atoms): 15 s on 8 vCPUs (AMD EPYC).", "r²SCAN+rVV10 relaxation of a clean slab (48 atoms): 91 s on 16 vCPUs (AMD EPYC).", "search for sites and paths on the learned potential PET-MAD-S v1.6.0 (49 atoms): 164 s on 8 vCPUs (AMD EPYC).", "r²SCAN+rVV10 single points that steer the search in the DFT code, 6 runs (49 atoms): 12 to 27 s each on one H100.", "search for sites and paths on the learned potential PET-OMat-S v1.0.0, corrected to the DFT points so far, 6 runs (49 atoms): 154 to 420 s each on 8 vCPUs (AMD EPYC, Intel Xeon).", "r²SCAN+rVV10 points that settle a minimum, and its search for lower states, in the DFT code, 2 runs (49 atoms): 60 to 90 s each on one H100.", "r²SCAN+rVV10 points that settle a saddle, and its search for lower states, in the DFT code, 5 runs (49 atoms): 41 to 190 s each on one H100.", "r²SCAN+rVV10 single point of a clean slab, with the search for lower states, in the DFT code (48 atoms): 13 s on one H100.", "r²SCAN+rVV10 states of a free atom in the DFT code (1 atoms): 242 s on 8 vCPUs (AMD EPYC).", "r²SCAN+rVV10 single point of a clean slab, for its band edges, in the DFT code (48 atoms): 8 s on one H200.", "rev-vdW-DF2 scan of a sheet's lattice constant in the DFT code (3 atoms): 20 s on 8 vCPUs (AMD EPYC).", "rev-vdW-DF2 relaxation of a clean slab, 2 runs (48 atoms): 13 to 60 s each on 16 vCPUs (AMD EPYC).", "rev-vdW-DF2 single point of a clean slab, with the search for lower states, in the DFT code (48 atoms): 45 s on 16 vCPUs (AMD EPYC).", "rev-vdW-DF2 states of a free atom in the DFT code (1 atoms): 164 s on 8 vCPUs (AMD EPYC).", "rev-vdW-DF2 points that settle a minimum, and its search for lower states, in the DFT code (49 atoms): 27 s on one H100.", "rev-vdW-DF2 points that settle a saddle, and its search for lower states, in the DFT code (49 atoms): 35 s on one H100.", "PBEsol scan of a sheet's lattice constant in the DFT code (3 atoms): 11 s on 8 vCPUs (AMD EPYC).", "PBEsol relaxation of a clean slab, 2 runs (48 atoms): 12 to 39 s each on 16 vCPUs (AMD EPYC).", "PBEsol single point of a clean slab, with the search for lower states, in the DFT code (48 atoms): 30 s on 16 vCPUs (AMD EPYC).", "PBEsol states of a free atom in the DFT code (1 atoms): 30 s on 8 vCPUs (AMD EPYC).", "PBEsol points that settle a minimum, and its search for lower states, in the DFT code (49 atoms): 31 s on one H100.", "PBEsol points that settle a saddle, and its search for lower states, in the DFT code (49 atoms): 34 s on one H100.", "HSE06+D3(BJ) single point of a clean slab, with the search for lower states, in the DFT code (48 atoms): 27 s on one H200.", "HSE06+D3(BJ) states of a free atom in the DFT code (1 atoms): 198 s on 8 vCPUs (AMD EPYC).", "HSE06+D3(BJ) single point of a clean slab, for its band edges, in the DFT code (48 atoms): 14 s on one H200.", "HSE06+D3(BJ) single points, with the search for lower states, in the DFT code (49 atoms): 56 s on one H100."]}